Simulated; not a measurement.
{"formula": "Ag6SiO4(SO4)", "space_group": "I4_1/amd", "property": "Seebeck coefficient against doping and temperature", "of": {"carriers": "electrons"}, "method": {"name": "Boltzmann equation at a constant relaxation time, on r²SCAN's bands with spin–orbit coupling", "program": "The DFT code and BoltzTraP2 26.3.1", "known_error": "In our tests on six undoped semimetals at 300 K, it had the wrong sign in four, and missed the measured coefficients by 9 to 177 μV/K. In later tests with the DFT code on ScAs and WSi₂, whose bands overlap by over 1 eV, it had the right signs, and missed their small coefficients by up to 7 μV/K. In our tests on 18 doped crystals with gaps under 1 eV in r²SCAN, it missed 76 measured coefficients by 24 μV/K in the median, and nine in ten by under 100. Our checks add no k-points between the lines that a note describes, so a value can occasionally be off by several times what they show, above all where many bands cross near an edge, as in a supercell."}, "notes": ["The undoped values hang on the gap, and the coefficient above all on the assumption that electrons and holes have the same relaxation time.", "Each mass is that of one parabolic band with as many electrons and the same conductivity or Seebeck coefficient. Those are of the electrons alone, and count the undoped crystal's own among them.", "The values without an axis are for grains of all orientations side by side.", "While one sign of carrier conducts, the coefficient depends on how the relaxation time changes with energy, and not on its length. The second set of values has scattering in proportion to the density of states, which in doped crystals missed measurements by more, nearly always falling short, and sometimes had the wrong sign.", "The highest power factor is sought among the dopings of 10¹⁷ to 10²¹ per cm³ that give the coefficient the carriers' own sign, and leave the Fermi level within 0.5 eV of the gap.", "Doping only moves the Fermi level in the static crystal's bands, which is crude at 10²¹ per cm³. Phonon drag and polarons are left out, and whether the crystal can be so doped or so heated isn't calculated.", "The remaining notes are on the crystal's structure and ground state.", "r²SCAN puts Cu's and Ag's filled d levels too high, so such a compound's gap is typically 0.8 to 1.5 eV too narrow, and can close."], "caution": "Some of these results are doubtful; see the notes after them.", "values": {"net_doping_per_cm3": [1e+18, 1e+19, 1e+20, 1e+21], "seebeck_coefficient_microvolt_per_K": {"300 K": [-113, -206, -92, -22], "600 K": [-80, -106, -144, -43], "900 K": [-94, -102, -142, -60]}, "seebeck_coefficient_with_scattering_by_density_of_states_microvolt_per_K": {"300 K": [-192, -186, -62, null], "600 K": [-143, -147, -109, null], "900 K": [-133, -134, -121, -21]}, "seebeck_coefficient_by_axis_microvolt_per_K": {"a": {"300 K": [-86, -198, -91, -21], "600 K": [-58, -87, -141, -39], "900 K": [-76, -85, -133, -55]}, "c": {"300 K": [-158, -217, -93, null], "600 K": [-115, -136, -149, null], "900 K": [-120, -127, -154, -65]}}, "conductivity_over_relaxation_time_1e18_per_ohm_m_s": {"300 K": [0.24, 0.47, 3.9, 31], "600 K": [1.5, 1.6, 4.0, 31], "900 K": [3.4, 3.5, 5.0, 30]}, "conductivity_over_relaxation_time_by_axis_1e18_per_ohm_m_s": {"a": {"300 K": [0.23, 0.42, 3.4, 26], "600 K": [1.3, 1.4, 3.5, 26], "900 K": [3.0, 3.1, 4.4, 24]}, "c": {"300 K": [0.28, 0.57, 4.9, 42], "600 K": [1.7, 1.8, 5.0, 41], "900 K": [4.0, 4.2, 6.3, 40]}}, "undoped_seebeck_coefficient_microvolt_per_K": {"300 K": -83, "600 K": -76, "900 K": -93}, "undoped_seebeck_coefficient_with_scattering_by_density_of_states_microvolt_per_K": {"300 K": -182, "600 K": -142, "900 K": -133}, "undoped_seebeck_coefficient_by_axis_microvolt_per_K": {"a": {"300 K": -54, "600 K": -54, "900 K": -75}, "c": {"300 K": -133, "600 K": -112, "900 K": -119}}, "undoped_conductivity_over_relaxation_time_1e18_per_ohm_m_s": {"300 K": 0.23, "600 K": 1.4, "900 K": 3.4}, "undoped_conductivity_over_relaxation_time_by_axis_1e18_per_ohm_m_s": {"a": {"300 K": 0.22, "600 K": 1.3, "900 K": 3.0}, "c": {"300 K": 0.26, "600 K": 1.7, "900 K": 4.0}}, "undoped_carriers_of_each_sign_per_cm3": {"300 K": 3.8e+18, "600 K": 2.6e+19, "900 K": 6.7e+19}, "fermi_level_above_the_conduction_band_bottom_eV": {"300 K": [-0.03, 0.0, 0.11, 0.46], "600 K": [-0.01, 0.0, 0.09, 0.45], "900 K": [0.01, 0.01, 0.08, 0.44]}, "conductivity_mass_in_electron_masses": {"300 K": [0.7, 0.7, 0.72, 0.9], "600 K": [0.73, 0.73, 0.75, 0.91], "900 K": [0.77, 0.77, 0.78, 0.95]}, "seebeck_mass_in_electron_masses": {"300 K": [0.69, 0.69, 0.7, null], "600 K": [0.7, 0.7, 0.71, 0.71], "900 K": [0.71, 0.71, 0.71, 0.68]}, "highest_power_factor_over_relaxation_time_1e10_W_per_m_K2_s": {"300 K": 3.4, "600 K": 9.1, "900 K": 15}, "doping_at_that_power_factor_per_cm3": {"300 K": 5e+19, "600 K": 2e+20, "900 K": 3e+20}, "seebeck_coefficient_at_that_power_factor_microvolt_per_K": {"300 K": -126, "600 K": -113, "900 K": -114}, "gap_of_these_bands_eV": 0.09}, "structure": {"origin_choice": 2, "cell": {"a": 6.934, "c": 18.055}, "sites": [["Ag", "8e", 0, 0.25, 0.1095], ["Ag", "16f", 0.2067, 0, 0], ["Si", "4a", 0, 0.75, 0.125], ["S", "4b", 0, 0.25, 0.375], ["O", "16h", 0, 0.0543, 0.8237], ["O", "16h", 0, 0.0749, 0.4224]], "relaxed_in": "r²SCAN", "starting_structure": "a measured one from the Crystallography Open Database"}, "ground_state": {"method": "r²SCAN", "program": "dft", "energy_above_hull_meV_per_atom": 0, "magnetic_order": "none"}, "notes_on_the_results": {"notes": ["The undoped crystal's own electrons and holes change the coefficient by 10 μV/K or more up to 10¹⁹ per cm³ at 300 K, up to 10²⁰ at 600 K and up to 10²⁰ at 900 K, and the second set's often at heavier doping and lower temperature too. Those values hang on the gap, and on giving electrons and holes the same relaxation time. r²SCAN usually makes a gap too narrow. HSE06 gives these bands a gap of 0.90 eV.", "The bands have a gap of 0.09 eV, against a gap of 0.09 eV without spin–orbit coupling. A narrow gap or an overlap can change much with the method, and these results with it.", "Within 0.3 eV of their bottom, the conduction bands have minima at Γ (one valley).", "The sums count the calculated bands' states within 1.2 eV of the band edges, with BoltzTraP2's limit on the Fermi function's argument (fd._FD_XMAX) set to 60. For the second set, our script finds the mean squared velocity at each energy in bins of 0.005 meV, on up to eight randomly shifted k-meshes.", "BoltzTraP2 interpolated the bands from 204 k-points that symmetry leaves distinct, and misses further points near the edges by about 1 meV. The crystal's lattice planes lie up to 9.0 Å apart, so each k-point near a band edge was put on a line of 16 across the zone, at right angles to those planes. As a check, the sums were repeated with lines of half as many, and with a Fourier series that is smoother from one line to the next, and on a coarser mesh of the interpolated bands, each time with other random shifts. That changes the given tables of Seebeck coefficients and conductivities by 5% or less, with a coefficient's size taken as at least 86 μV/K and at most 500. Any that it changes by over 5%, or doesn't give, is null, as is an axis's coefficient wherever its conductivity is. So is any mass or power factor that rests on one, or itself changes by over 10%, or whose best doping isn't settled."]}, "run_times": {"this_property": ["r²SCAN+SOC single point with band energies, 5 runs (32 atoms, 147 k-points): from 51 s (bands at 3 k-points) to 6.1 min (bands at 83 k-points) on 16 vCPUs, summing to 13 min.", "BoltzTraP2, band interpolation and Boltzmann transport, 4 runs (32 atoms, 8 bands): from 6 s (113 irreducible k-points) to 19 s (204 irreducible k-points) on 4 vCPUs (AMD EPYC), summing to 40 s.", "BoltzTraP2, band interpolation and search for valleys (32 atoms, 8 bands, 44 irreducible k-points): 2 s on 4 vCPUs (AMD EPYC).", "Together these used 3.5 vCPU-hours."]}}